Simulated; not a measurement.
{"formula": "TlMg4Mn6O15", "space_group": "R32", "property": "refractive index and optical absorption", "method": {"name": "r²SCAN+U by independent particles, moved to HSE06's gap, without excitons, local fields, phonons or spin–orbit coupling", "program": "dft", "known_error": "We have no test on magnets, and in our tests on 54 other crystals with direct gaps over 1.2 eV, it missed the refractive index measured below the gap by 3% on average."}, "notes": ["In a magnet one shift for all transitions is crude, and those within an ion's own shell, which colour many such crystals, are missing. If p, d or f levels of Tl form a band edge, spin–orbit coupling mixes them, which can brighten a weak or forbidden transition, though not one that parity forbids.", "The onsets share the error of HSE06's gap. In our tests on 44 magnetic insulators of 3d metals, HSE06 missed the measured gap, mostly an edge of absorption, by 0.7 eV on average, and was usually too wide.", "Coordinates of k are in the reciprocal axes of the conventional cell.", "The remaining notes are on the crystal's structure and ground state.", "In our tests on oxides, the gap in r²SCAN with a U missed measured ones by 0.5 eV on average, and was about as often too wide as too narrow.", "r²SCAN+U can choose the wrong magnetic order, or give one to a crystal that really has none."], "structure": {"cell": {"a": 11.757, "c": 7.166}, "sites": [["Tl", "3a", 0, 0, 0], ["Mg", "3b", 0, 0, 0.5], ["Mg", "9e", 0.5013, 0, 0.5], ["Mn", "9e", 0.2526, 0, 0.5], ["Mn", "9e", 0.751, 0, 0.5], ["O", "9d", 0.2669, 0, 0], ["O", "9d", 0.4826, 0, 0], ["O", "9d", 0.7292, 0, 0], ["O", "18f", 0.0883, 0.1808, 0.6393]], "relaxed_in": "r²SCAN+U (U = 1.7 eV on Mn)", "starting_structure": "a guess, made by putting other elements into another crystal's structure, and relaxing or resizing it with learned potentials"}, "values": {"refractive_index_at_long_wavelengths": 2.4, "electronic_permittivity": 5.75, "refractive_index_at_589_nm": 2.84, "refractive_index_at_589_nm_by_polarisation": {"across c": 2.79, "along c": 2.94}, "birefringence_at_long_wavelengths": 0.04, "birefringence_at_589_nm": 0.144, "abbe_number": null, "onset_of_direct_absorption_at_1_per_μm_eV": 2.29, "onset_above_band_gap_eV": 0.01, "onset_of_direct_absorption_at_10_per_μm_eV": 2.35, "direct_absorption_at_589_nm_per_μm": 0, "efficiency_of_an_ideal_solar_cell_0.5_μm_thick_by_direct_absorption_percent": 16.7}, "ground_state": {"method": "r²SCAN+U", "program": "dft", "energy_above_hull_meV_per_atom": 0, "magnetic_order": "ferromagnetic"}, "notes_on_the_results": {"notes": ["Every transition is moved up by 1.07 eV, which makes the least direct gap 2.28 eV, as in HSE06. That is also its band gap.", "The transition across r²SCAN+U's least direct gap, at a point near k = (0, 0.01, 0.71), is weak: its Kane energy 2|p|²/m is 0.84 eV, as a mean over polarisations (0.00 across c and 2.5 along c). The first transition at that point whose mean Kane energy is 1 eV or more lies 0.14 eV higher. But absorption is strong just above that gap, so the transition across the least direct gap doesn't describe the edge.", "The polarisations' onsets lie close together: their spread, from where one reaches 1 per μm to where all do, is 0.03 eV.", "Up to 9 eV, the mean ε₂, smoothed by 0.1 eV, has peaks of 5.4 at 2.5 eV, 4.3 at 3.3 eV, 6.1 at 6.1 eV and 5.1 at 7.2 eV.", "The mean index doesn't rise from 656 nm to 486, where it is 2.68 and 2.48, so it has no Abbe number.", "Sunlight (AM1.5G) offers 9.2 mA/cm² above the band gap of 2.28 eV, of which a film 500 nm thick on a mirror, with no reflection at its front, absorbs 9.1. With only the radiative loss of a perfect absorber with that gap, a film's efficiency would be 16.7%."]}, "run_times": {"this_property": ["HSE06 single point with band energies (26 atoms, 3×3×3 k-mesh, bands at 6 k-points, spin-polarised): 1.9 min on 16 vCPUs (Intel Xeon).", "r²SCAN+U single point with independent-particle optics (26 atoms, 160 k-points, 224 bands, k·p interpolation between the k-points, spin-polarised): 2.3 min on 16 vCPUs (Intel Xeon).", "r²SCAN+U single point with independent-particle optics (26 atoms, 160 k-points, 1 k-point for the optics, 63 empty bands, spin-polarised): 1.8 min on 16 vCPUs (Intel Xeon).", "Together these used 97 vCPU-minutes."]}}